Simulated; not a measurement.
{"formula": "BaLa2MnN4", "space_group": "Cmcm", "property": "relaxed structure and formation energy", "method": {"name": "r²SCAN", "program": "dft", "known_error": "On magnetic metals in our tests, it missed measured formation enthalpies by 0.08 eV per atom and volumes by 2% on average. Its competing phases and elements may have used one too. Put on one zero, their energies agreed within 0.13 meV per atom in nine of ten, but about one magnetic run in fifty ended in another state."}, "notes": ["A learned potential took the relaxation's first steps, and DFT finished it. No distortion of lower symmetry was looked for, except any that an order of spins or orbitals brings, so the crystal may be unstable against one.", "The hull is built from a list of measured and predicted phases of these elements, in the same method. Most of those were relaxed by a learned potential and then loosely by DFT, which in a few left the potential's cell as it was.", "In our tests the cohesive energies of 22 transition metals missed by 0.4 eV per atom on average, and a compound carries its elements' errors in proportion.", "The states at the Fermi level are averaged over about 0.1 eV.", "A label such as N1 counts that element's sites, in the structure's order.", "Our list of phases has no other structure of this formula, so none was compared.", "r²SCAN can give a metal moments that are too large, or that the real one lacks, and can choose the wrong order."], "caution": "Some of these results are doubtful; see the notes after them.", "structure": {"cell": {"a": 3.649, "b": 12.62, "c": 12.32}, "sites": [["Ba", "4c", 0, 0.1001, 0.25], ["La", "8f", 0, 0.3693, 0.0422], ["Mn", "4c", 0, 0.819, 0.25], ["N", "4a", 0, 0, 0], ["N", "4c", 0, 0.3815, 0.25], ["N", "8f", 0, 0.2601, 0.6291]], "relaxed_in": "r²SCAN", "before_relaxation": {"source": "a calculated one from the Alexandria database", "space_group": "Cmcm", "cell": {"a": 3.637, "b": 12.654, "c": 12.374}, "sites": [["Ba", "4c", 0, 0.0963, 0.25], ["La", "8f", 0, 0.369, 0.0432], ["Mn", "4c", 0, 0.819, 0.25], ["N", "4a", 0, 0, 0], ["N", "4c", 0, 0.3839, 0.25], ["N", "8f", 0, 0.2592, 0.6287]]}}, "values": {"formation_energy_eV_per_atom": -1.128, "energy_above_hull_meV_per_atom": 52, "cohesive_energy_eV_per_atom": 5.16, "band_gap_eV": 0.0, "states_at_fermi_level_per_eV_per_atom": 0.12, "unenhanced_sommerfeld_coefficient_mJ_per_K2_per_mol_of_atoms": 0.28, "density_g_per_cm3": 6.16, "volume_Å3_per_atom": 17.73, "magnetic_order": "antiferromagnetic", "kind_of_order_is_decided_in_this_method": true, "net_moment_μB_per_formula_unit": 0.0, "dimensions_of_bonding": 3, "is_polar": false, "nearest_neighbours_Å": {"Mn–N": 1.79, "La–N": 2.51, "Ba–N": 2.94}, "neighbours": {"Ba": "8 N (4 at 2.94, 2 at 3.31 and 2 at 3.33 Å) and 2 Mn at 3.31 Å [1 more N at 3.55 Å]", "La": "6 N at 2.51 to 2.67 Å, 2 Mn at 3.21 Å and 5 La (1 at 3.46, 2 at 3.65 and 2 at 3.67 Å) [LaN₆ octahedron, angles 69 to 101°]", "Mn": "4 N (2 at 1.79 and 2 at 1.99 Å) and 4 La at 3.21 Å", "N1": "4 La at 2.51 Å and 2 Ba at 3.33 Å", "N2": "2 Mn at 1.99 Å (133° apart), 2 La at 2.56 Å and 2 Ba at 3.31 Å", "N3": "1 Mn at 1.79 Å, 3 La (1 at 2.52 and 2 at 2.67 Å) and 2 Ba at 2.94 Å"}, "shortest_distances_of_other_pairs_Å": {"Ba–Ba": 3.65, "Mn–Mn": 3.65}, "lowest_mixture_of_other_formulas": [{"formula": "Ba2MnN3", "space_group": "Cmce", "share_of_atoms": 0.375, "formation_energy_eV_per_atom": -0.848, "structure_is_by_analogy": true}, {"formula": "La2MnN3", "space_group": "Immm", "share_of_atoms": 0.375, "formation_energy_eV_per_atom": -1.276, "structure_is_by_analogy": true}, {"formula": "LaN", "space_group": "I4mm", "share_of_atoms": 0.25, "formation_energy_eV_per_atom": -1.531, "structure_is_from": "our own calculations"}], "energy_above_that_mixture_meV_per_atom": 52}, "notes_on_the_results": {"notes": ["Through its 8 N, Ba shares faces with 2 Ba, edges with 10 La and 3 Mn, and corners with 2 Ba, 4 La and 2 Mn. Through its 6 N, La shares edges with 5 Ba, 5 La and 2 Mn, and corners with 2 Ba, 3 La (La–N–La 173 to 180°) and 1 Mn. Through its 4 N, Mn shares edges with 3 Ba and 4 La, and corners with 2 Ba, 2 La and 2 Mn (Mn–N–Mn 133°).", "The formation energy is relative to bcc Ba, double hcp La, antiferromagnetic δ-Mn (lower in r²SCAN than its usual form) and N₂ molecules.", "The LaN in the mixture lies 12 meV per atom below a measured form, which is in space group Fm-3m (COD 1537959).", "Its electrons could fill whole bands, but these overlap the next by at least 0.99 eV.", "Without a U, r²SCAN may turn an insulating nitride with moments into a metal: in our tests HSE06 opened a gap of over 0.3 eV in 12 of 40 such metals."]}, "run_times": {"relaxation_and_ground_state": ["The learned potential PET-OMat, first guess at the structure, which DFT may not use (16 atoms): 10 s on 4 vCPUs (AMD EPYC).", "r²SCAN single point, 2 runs (16 atoms): 23 s (48 k-points, spin-polarised) and 25 s (192 k-points, light settings) on 4 vCPUs (AMD EPYC).", "r²SCAN single point, 17 runs (spin-polarised): from 15 s (16 atoms, 180 k-points, light settings) to 2.1 min (64 atoms, 80 k-points, light settings) on 16 vCPUs (AMD EPYC), summing to 12 min.", "r²SCAN relaxation, 4 runs (spin-polarised): from 31 s (16 atoms, 180 k-points, 6 steps) to 1.9 min (32 atoms, 90 k-points, 13 steps) on 16 vCPUs (AMD EPYC), summing to 3.7 min.", "r²SCAN single point with band energies (16 atoms, 324 k-points, bands at 147 k-points, spin-polarised): 84 s on 16 vCPUs (AMD EPYC).", "Together these used 4.5 vCPU-hours."]}}